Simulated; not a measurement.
{"material": "amorphous Hf₆₀Si₂₁Al₁₉ oxide", "family": "amorphous high-κ oxides", "design": {"base": "Hf", "second": "Al", "second_percent": 19, "third": "Si", "third_percent": 21, "fourth": null, "fourth_percent": 0, "nitrogen": 0}, "nominal_atomic_percent": {"Al": 6.54, "Hf": 20.65, "O": 65.58, "Si": 7.23}, "method": "One cell of this glass, which learned potentials quenched from the melt and DFT then relaxed. One cell's values scatter about the glass's. Springs kept the hot anions from pairing. So fast a quench leaves more disorder than a real glass has, and the composition may really crystallise or unmix. VASP then calculated the cells in r²SCAN+rVV10 at one k-point, without spin. A cell counts as relaxed if no force is over 0.15 eV/Å. A learned potential proposes how the ions follow a strain or a field, and directions in which it slides are pinned. That can leave one cell's modulus a fifth too high. The moduli are Voigt's averages, an upper bound. Neighbours are counted within 1.32 times the cation's usual distance to its three nearest anions, and their means are over the cations. The mean bond length averages each kind of bond's median. The formation energy is from the elements' crystals and molecules, whose runs had their own cutoff and k-meshes, with no correction. The electrons' responses are plain r²SCAN's. The spectrum is of independent electrons on a finer mesh, with the empty bands raised by HSE06's shift. Tauc's line is fitted where α is 30,000 to 200,000 per cm, and no gap is given where it ends well below the cells' lowest transitions. The index is at 633 nm, from ε∞ in a finite field, with that spectrum's dispersion.", "check_against_measurements": {"summary": "Against measurements on dense films and bulk glasses of oxides and oxynitrides, this method's mean error, and its root-mean-square error in a change, were: density 1% low and 5% (45 cases); Young's modulus 18% low and 21% (29 cases); index 1% high and 3% (34 cases); dielectric constant κ 3% low and 37% (76 cases); Tauc gap 13% low and 23% (31 cases, and 1 with no value). Over amorphous materials of all sorts, they were 1% high and 2% for 50 bond lengths, and 1% high and 13% for 53 coordination numbers. No formation energy or thermal conductivity was compared.", "properties": {"density": {"bar": "met", "least_change_taken_as_resolved": "12%"}, "Young's modulus": {"bar": "missed, with an error in a change of 21% (23% among films), against a bar of 11% and 64% for predicting no change", "least_change_taken_as_resolved": "26%"}, "refractive index": {"bar": "missed, with an error in a change of 4.1% among films, against a bar of 3.5% and 19% for predicting no change", "least_change_taken_as_resolved": "7%"}, "dielectric constant κ": {"bar": "missed, with an error in a change of 37% (45% among films), against a bar of 15% and 90% for predicting no change", "least_change_taken_as_resolved": "57%"}, "Tauc gap": {"bar": "missed, with an error in a change of 23%, against a bar of 9% and 39% for predicting no change", "least_change_taken_as_resolved": "26%"}, "mean bond length": {"bar": "missed, with an error in a change of 2.7% among films, against a bar of 2% and 22% for predicting no change", "least_change_taken_as_resolved": "4%"}, "mean coordination number": {"bar": "missed, with an error in a change of 13% (15% among films), against a bar of 10% and 69% for predicting no change", "least_change_taken_as_resolved": "17%"}}}, "atoms_in_the_cell": {"Al": 8, "Hf": 20, "O": 66, "Si": 7}, "density_g_per_cm3": 6.564, "youngs_modulus_gpa": 120.884, "mean_coordination": 5.514, "mean_bond_length_angstrom": 1.997, "formation_energy_ev_per_atom": -3.426, "static_dielectric_constant": 11.994, "refractive_index": 1.866, "tauc_gap_ev": 5.854, "bulk_modulus_gpa": 96.011, "shear_modulus_gpa": 46.849, "electronic_dielectric_constant": 3.4, "hse06_gap_between_levels_at_gamma_ev": 5.143, "failures": [], "structure_from_the_learned_potential": {"cubic_cell_side_angstrom": 10.853, "positions_angstrom": {"Al": [[1.929, 9.122, 7.322], [6.081, 2.235, 0.713], [4.219, 7.35, 6.502], [0.892, 10.149, 1.909], [7.592, 4.568, 10.572], [6.588, 8.297, 2.834], [5.069, 1.673, 6.826], [9.994, 9.727, 7.314]], "Hf": [[9.256, 5.958, 8.563], [3.065, 3.857, 0.543], [6.06, 0.539, 3.374], [9.328, 0.813, 5.22], [2.485, 6.055, 8.977], [9.406, 7.243, 3.359], [0.508, 9.461, 4.656], [3.758, 9.732, 4.533], [2.125, 3.447, 5.984], [10.809, 4.776, 0.784], [0.726, 6.313, 6.376], [9.153, 4.201, 5.81], [9.676, 8.359, 0.503], [6.401, 7.507, 9.096], [7.793, 2.256, 8.248], [3.383, 0.651, 0.98], [6.566, 9.916, 6.257], [4.846, 4.599, 7.456], [0.453, 2.234, 2.953], [8.218, 3.772, 2.861]], "O": [[6.116, 3.125, 7.51], [2.27, 9.919, 5.827], [7.133, 6.93, 4.01], [2.497, 7.446, 7.195], [2.805, 6.471, 2.489], [8.089, 10.216, 10.691], [9.993, 9.926, 9.006], [8.157, 7.991, 1.953], [1.615, 1.0, 1.836], [3.046, 7.599, 10.058], [8.515, 10.224, 6.633], [0.235, 4.298, 6.181], [6.521, 0.718, 7.473], [9.509, 2.66, 4.207], [7.424, 4.789, 1.422], [6.948, 8.28, 7.453], [0.005, 10.849, 6.201], [0.47, 6.116, 8.411], [6.628, 9.992, 1.955], [4.683, 6.583, 8.216], [0.569, 8.069, 10.476], [4.418, 2.52, 1.258], [10.18, 6.46, 1.462], [4.16, 0.145, 2.769], [4.665, 9.04, 6.467], [6.922, 2.103, 2.3], [9.153, 1.525, 9.575], [9.847, 3.252, 1.726], [4.345, 5.342, 0.786], [10.421, 10.534, 0.569], [2.042, 9.62, 3.334], [3.731, 3.884, 9.231], [9.503, 6.224, 6.51], [0.28, 8.455, 6.827], [2.324, 9.766, 0.642], [1.623, 2.358, 4.458], [5.876, 8.884, 10.413], [1.526, 3.74, 1.837], [2.795, 5.072, 7.213], [9.392, 5.239, 3.861], [4.96, 0.594, 5.297], [6.944, 5.586, 9.298], [7.145, 4.334, 4.683], [10.63, 0.317, 3.56], [1.6, 4.976, 10.454], [7.488, 0.437, 4.668], [9.376, 4.707, 10.208], [4.048, 1.345, 8.225], [4.134, 3.141, 6.138], [5.389, 5.947, 5.903], [2.57, 1.975, 10.362], [8.588, 7.497, 9.727], [5.069, 5.362, 3.348], [6.93, 2.962, 10.234], [5.897, 9.34, 4.193], [9.473, 8.719, 4.635], [2.031, 9.739, 8.903], [8.909, 2.217, 6.577], [10.694, 8.743, 2.319], [2.155, 5.304, 4.854], [5.594, 0.578, 0.172], [8.504, 4.234, 7.779], [3.533, 7.586, 4.731], [5.197, 7.626, 2.025], [1.778, 2.574, 7.777], [0.878, 7.309, 4.413]], "Si": [[6.202, 5.674, 4.475], [6.543, 10.1, 0.329], [2.37, 6.654, 4.023], [2.97, 2.344, 8.811], [1.981, 8.798, 10.213], [9.497, 0.085, 10.135], [4.416, 6.255, 2.119]]}}, "structure_relaxed_by_dft": {"cubic_cell_side_angstrom": 10.842, "positions_angstrom": {"Al": [[1.938, 9.111, 7.316], [6.062, 2.247, 0.712], [4.221, 7.337, 6.5], [0.88, 10.147, 1.921], [7.591, 4.567, 10.548], [6.582, 8.301, 2.828], [5.077, 1.676, 6.826], [9.992, 9.716, 7.325]], "Hf": [[9.236, 5.957, 8.528], [3.05, 3.849, 0.549], [6.048, 0.552, 3.382], [9.316, 0.791, 5.203], [2.472, 6.042, 8.974], [9.393, 7.238, 3.358], [0.513, 9.45, 4.656], [3.756, 9.724, 4.527], [2.12, 3.435, 5.986], [10.79, 4.778, 0.785], [0.738, 6.304, 6.365], [9.151, 4.188, 5.787], [9.659, 8.361, 0.496], [6.393, 7.495, 9.097], [7.796, 2.254, 8.223], [3.379, 0.64, 1.0], [6.568, 9.904, 6.252], [4.841, 4.595, 7.465], [0.446, 2.241, 2.941], [8.203, 3.759, 2.847]], "O": [[6.124, 3.13, 7.492], [2.276, 9.912, 5.825], [7.127, 6.925, 4.0], [2.498, 7.436, 7.184], [2.806, 6.465, 2.471], [8.082, 10.243, 10.704], [9.962, 9.886, 9.026], [8.148, 8.009, 1.952], [1.618, 1.004, 1.844], [3.057, 7.588, 10.05], [8.511, 10.209, 6.646], [0.243, 4.29, 6.171], [6.52, 0.718, 7.471], [9.499, 2.645, 4.187], [7.415, 4.791, 1.411], [6.943, 8.245, 7.446], [0.004, 10.84, 6.207], [0.463, 6.111, 8.396], [6.608, 9.993, 1.959], [4.671, 6.573, 8.208], [0.573, 8.047, 10.472], [4.4, 2.52, 1.277], [10.15, 6.458, 1.466], [4.152, 0.146, 2.785], [4.667, 9.031, 6.463], [6.906, 2.108, 2.299], [9.171, 1.537, 9.551], [9.827, 3.248, 1.712], [4.349, 5.331, 0.761], [10.421, 10.536, 0.581], [2.046, 9.605, 3.329], [3.72, 3.881, 9.224], [9.501, 6.217, 6.479], [0.287, 8.449, 6.818], [2.322, 9.754, 0.653], [1.614, 2.349, 4.454], [5.875, 8.889, 10.397], [1.513, 3.746, 1.85], [2.779, 5.069, 7.2], [9.386, 5.224, 3.846], [4.96, 0.599, 5.302], [6.931, 5.563, 9.26], [7.138, 4.326, 4.672], [10.627, 0.308, 3.546], [1.584, 4.962, 10.444], [7.468, 0.424, 4.677], [9.369, 4.728, 10.192], [4.055, 1.341, 8.226], [4.128, 3.136, 6.148], [5.38, 5.941, 5.892], [2.568, 1.97, 10.365], [8.558, 7.478, 9.735], [5.065, 5.355, 3.33], [6.934, 2.957, 10.225], [5.889, 9.329, 4.189], [9.457, 8.735, 4.629], [2.03, 9.728, 8.9], [8.887, 2.211, 6.543], [10.684, 8.731, 2.318], [2.157, 5.29, 4.841], [5.575, 0.591, 0.174], [8.521, 4.219, 7.763], [3.533, 7.576, 4.724], [5.195, 7.626, 2.01], [1.768, 2.572, 7.782], [0.882, 7.302, 4.404]], "Si": [[6.193, 5.667, 4.467], [6.532, 10.107, 0.333], [2.374, 6.644, 4.011], [2.966, 2.333, 8.812], [1.985, 8.783, 10.213], [9.497, 0.099, 10.135], [4.419, 6.248, 2.094]]}}, "run_times": ["melt and quench on the learned potential PET-MAD-S 1.6 (with VASP's single points, to correct its pressure), 6 runs (96 to 102 atoms): 6,783 to 8,876 s each on 4 vCPUs (AMD EPYC).", "r²SCAN+rVV10 relaxation in VASP, 6 runs (96 to 102 atoms): 219 to 592 s each on 16 vCPUs (AMD EPYC, Intel Xeon).", "r²SCAN response to a field in VASP, 4 runs (96 to 102 atoms): 709 to 2,351 s each on 16 vCPUs (AMD EPYC, Intel Xeon).", "r²SCAN+rVV10 force constants in VASP, 4 runs (96 to 102 atoms): 516 to 931 s each on 16 vCPUs (AMD EPYC, Intel Xeon).", "r²SCAN+rVV10 elastic constants in VASP, with no result: 1,104 s on 16 vCPUs (AMD EPYC).", "HSE06 levels in VASP, 4 runs (96 to 102 atoms): 161 to 242 s each on 16 vCPUs (AMD EPYC).", "r²SCAN optical spectrum in VASP, 4 runs (96 to 102 atoms): 413 to 961 s each on 16 vCPUs (AMD EPYC, Intel Xeon).", "r²SCAN+rVV10 elastic constants in VASP, 5 runs (96 to 102 atoms): 787 to 1,695 s each on 16 vCPUs (AMD EPYC, Intel Xeon)."]}